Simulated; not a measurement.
{"formula": "Ni3Rh3Pt2", "space_group": "Pmmm", "property": "magnetic ground state among collinear orders", "method": {"name": "r²SCAN", "program": "dft", "known_error": "On metals of V to Ni other than oxides and halides in our tests, it told rightly whether a magnet has a net moment or is an antiferromagnet in 82 of 96, made strong magnets' net moments 14% too large on average, and gave moments to 13 of 22 that have no magnetic order. Its competing phases and elements may have used any of our builds. Put on one zero, their energies agreed within 0.13 meV per atom in nine of ten, but about one magnetic run in fifty ended in another state."}, "notes": ["The moments are spins alone, and a site's is that within a sphere whose radius is about 0.4 of its atom's shortest bond.", "A label such as Ni1 counts that element's sites, in the structure's order.", "The values with spin–orbit coupling rest on a further run, with no atom moved and the spins started along c. All the others leave it out.", "Moments that are too large can reverse the polarisation's sign, as they do in iron.", "In our tests r²SCAN made most magnetic metals' net moments too large, a few by over half. A weak moment can be several times too large, and even a large one may not be real.", "The magnetic orders were compared without spin–orbit coupling, which is strong on Rh, and can change which is lowest."], "caution": "Some of these results are doubtful; see the notes after them.", "values": {"magnetic_order": "ferromagnetic", "kind_of_order_is_decided_in_this_method": true, "net_moment_μB_per_formula_unit": 5.89, "magnetisation_T": 0.65, "site_moments_μB": {"Ni1": 0.95, "Ni2": 1.0, "Rh1": 0.86, "Rh2": 0.84, "Rh3": 0.77, "Pt": 0.4}, "spin_polarisation_at_fermi_level_percent": -29, "with_spin_orbit": {"sizes_of_spin_moments_μB": {"Ni": 0.95, "Rh": 0.77, "Pt": 0.36}, "net_spin_moment_μB_per_formula_unit": 5.55}, "without_it_on_the_same_k_points": {"sizes_of_spin_moments_μB": {"Ni": 0.98, "Rh": 0.81, "Pt": 0.39}, "net_spin_moment_μB_per_formula_unit": 5.81}, "list_of_orders": [{"order": "parallel spins", "energy_meV_per_magnetic_atom": 0}, {"order": "no moments", "energy_meV_per_magnetic_atom": 80}]}, "structure": {"cell": {"a": 3.689, "b": 3.761, "c": 7.602}, "sites": [["Ni", "1a", 0, 0, 0], ["Ni", "2r", 0, 0.5, 0.2487], ["Rh", "1c", 0, 0, 0.5], ["Rh", "1f", 0.5, 0.5, 0], ["Rh", "1h", 0.5, 0.5, 0.5], ["Pt", "2s", 0.5, 0, 0.2432]], "relaxed_in": "r²SCAN", "starting_structure": "a calculated one from the Alexandria database"}, "ground_state": {"method": "r²SCAN", "program": "dft", "energy_above_hull_meV_per_atom": 35}, "notes_on_the_results": {"notes": ["By their coarse meshes of k-points, the list's energies can be several meV off.", "The polarisation is averaged over about 0.1 eV, and is negative since it favours the minority spin.", "This is the lowest state found from 13 collinear starts. The list's distances and energies, per Ni or Rh atom, are from rougher runs with fewer k-points, on the structure relaxed from parallel spins. With the two compared states relaxed and with the full k-points, the best other state lies 76 meV per Ni or Rh atom higher."]}}